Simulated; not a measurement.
{"formula": "MnPd", "space_group": "P4/mmm", "property": "electric field gradients and quadrupole couplings", "method": {"name": "r²SCAN", "program": "dft", "known_error": "In our tests on 74 crystals, none a known magnet or with a U, 83 quadrupole couplings lay typically 10% from the measured ones, but small ones can be far off, and in four salts with nearly degenerate d orbitals Fe's Mössbauer splittings were mostly 1.6 to 3 times too large."}, "notes": ["The gradients are for atoms at rest. Vzz is the tensor's principal value of largest size. A coupling is the size of eQVzz/h, for the isotope's tabulated quadrupole moment Q (Stone, IAEA, INDC(NDS)-0833, 2021).", "The gradients are those of the magnetic state, whose order, uneven filling of the orbitals or slight distortion can give a site a gradient or an asymmetry that the structure's symmetry forbids. Where it makes a site's atoms differ, the largest is given. An NQR line leaves out the hyperfine field of that order, which would split it.", "The remaining notes are on the crystal's structure and ground state.", "r²SCAN can give a metal moments that are too large, or that the real one lacks, and can choose the wrong order.", "r²SCAN's large moments on Mn made several metals' volumes over 5% too large in our tests."], "values": {"sites": {"Mn": {"Vzz_1e21_V_per_m2": -1.34, "asymmetry": 0.0, "Vzz_axis": "along c", "isotope": "55Mn", "quadrupole_coupling_size_MHz": 10.7, "highest_NQR_line_MHz": 3.2}, "Pd": {"Vzz_1e21_V_per_m2": null}}}, "structure": {"cell": {"a": 2.847, "c": 3.626}, "sites": [["Mn", "1a", 0, 0, 0], ["Pd", "1d", 0.5, 0.5, 0.5]], "relaxed_in": "r²SCAN", "starting_structure": "a measured one from the Crystallography Open Database"}, "ground_state": {"method": "r²SCAN", "program": "dft", "energy_above_hull_meV_per_atom": 0, "magnetic_order": "antiferromagnetic"}, "notes_on_the_results": {"notes": ["In 10²¹ V/m², Vzz comes out as +4.47 (asymmetry 0.00) at Pd. That isn't given as a value, since it's what is left of large parts that cancel, on which our codes have disagreed.", "By Löwdin's projections, Mn's d orbitals hold 5.44 electrons, and dxy + dx²−y² − (dxz + dyz)/2 − dz² is −0.02, with z along the axis of Vzz. These counts move charge from anions to cations, so they compare only between sites with like neighbours, and to about 0.03 electron. A positive imbalance makes Vzz more positive, but uneven p orbitals, which aren't counted, often outweigh it."]}, "run_times": {"this_property": ["r²SCAN single point with electric field gradients, 2 runs (4 atoms, spin-polarised): 17 s (6,400 k-points) and 33 s (16,464 k-points) on 16 vCPUs (Intel Xeon).", "r²SCAN single point (4 atoms, 3,528 k-points, spin-polarised): 53 s on 4 vCPUs (Intel Xeon).", "Together these used 17 vCPU-minutes."]}}